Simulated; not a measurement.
{"step": "C2H6* → 2 CH3*", "face": "θ-CuAl₂(101)", "about": "Part of a network of reactions for the thermal atomic layer deposition of CuAl2 on itself. The slab was cut from the crystal at rev-vdW-DF2's lattice (a = 6.044, c = 4.870 Å), and is 6.3 Å thick, with its lowest 42% of atoms held and Al and Cu outermost. In rev-vdW-DF2 its surface energy is 20% above that of the lowest face that was tried, (001), at chemical potentials midway between those of the film's equilibria with its two neighbouring solids. In rev-vdW-DF2's tests of this slab with Cl, CO and an adatom, a finer k-mesh than the energies' moved an energy of adsorption by up to 0.03 eV (2.5%), a wider cell (where the site was the same) by 0.01 eV (1.1%), and more held layers by 0.11 eV (10.4%), where the percentages are of those energies' mean size. By rev-vdW-DF2's static energies this ending would take up more Al even at the film's Al-poor limit, so a lone fragment here binds to a face that would probably be partly covered. The film is taken to be this form of the crystal, though it may grow in another, or be amorphous.", "method": "Plane-wave PAW DFT in our DFT code. rev-vdW-DF2 made the structures and vibrations, from starts that learned potentials proposed, and r²SCAN+rVV10, optB88-vdW and RPBE are single points on those structures. optB88-vdW is close kin to rev-vdW-DF2, so their agreement shows little, and RPBE has no dispersion, so it binds large fragments too weakly. A star marks what is adsorbed. Each fragment is alone in its cell on a clean face, where a film that grows is crowded and rough. Energies are electronic, with no zero-point energy unless they say so. The slab is Al48Cu24, with its lowest 30 atoms held, in a cell of 1.41 nm² by 25 Å, with a dipole correction. Its k-mesh is 2×2 shifted for structures and 3×3 shifted for energies, which are extrapolated from a Gaussian smearing of 0.2 eV. Each energy had a search for lower electronic states. rev-vdW-DF2's also tested for a magnet, and the other methods have spin only where it found one. Wavenumbers are with the slab held still, so by the reduced mass the stretch of a bond to one of its atoms is too low, by up to about half where that atom is much the lighter. Reactants and products are each at their lowest found, and apart, from runs that aren't among those timed here. Free molecules and solids were relaxed in rev-vdW-DF2 too, in cells and meshes of their own, and each method has one cutoff for them and the slab. Atoms count as bonded within 1.22 times the sum of their covalent radii plus 0.1 Å, and hollows of different stacking aren't told apart.", "search": "The learned potential PET-MAD began 18 scans and 40 guesses with the bonds half made, and refined the lowest, which it also tried at 24 other places. Another learned potential climbed from 32 copies of the lowest tops. DFT tried 4 of the lowest paths, and a lower one may exist. Moves between sites and conformers are taken to be faster than the step. One calculator jumped between all these structures, which is the likely cause of any warning on its trajectory's energy.", "known_errors": ["Against 15 barriers of small molecules on Ru, Rh, Ir and NiAl, derived from measurements (three are those of functionals that match molecular beams, one of them RPBE), the mean absolute error was 0.41 eV (46% of the mean size) in rev-vdW-DF2, 0.50 (55%) in r²SCAN+rVV10, 0.35 (39%) in optB88-vdW and 0.16 (18%) in RPBE. On average rev-vdW-DF2 put the 7 from the gas 0.56 eV (77%) too low, the 5 splittings on the surface 0.29 eV (31%) too low and the 3 recombinations 0.28 eV (22%) too high. In rev-vdW-DF2, 29 differences between them of over 0.2 eV (0.87 on average) were 58% off, and 86% had the right sign. So rev-vdW-DF2 missed our pass mark (0.2 eV and 25%, with differences under 50% off and 85% right in sign). RPBE met it. Trends between faces are barely tested. No measured case had a halogen, a precursor or a large ligand, or was on Mo or a silicide.", "A random 162 steps were searched again on PET-MAD alone, about three times as hard and from another seed. In rev-vdW-DF2 its top was over 0.1 eV lower (about 14% of a typical barrier) in 24, and that much higher in 11. Only 10 of the lower ones were converged saddles that lead to the products, and those were at most 0.5 eV lower.", "As a test of the program alone, VASP made r²SCAN+rVV10 single points on the same structures for 1099 steps of smaller fragments without spin. Its barriers differed from our DFT code's by a mean 0.004 eV (0.6% of their mean size), and by at most 0.03."], "outcome": "The top is a saddle that was converged on DFT's forces, with a negative curvature along its mode. DFT relaxations from its two sides gave the structures before and after it. Those could stop at 0.05 eV/Å, so either may be a shelf and no true minimum.", "top_above_the_reactants_eV": {"rev-vdW-DF2": 2.43, "r²SCAN+rVV10": 2.29, "optB88-vdW": 2.41, "RPBE": 2.46, "range": "0.17 eV, 7% of their mean size (0.14 eV without RPBE)"}, "top_above_the_free_molecule_eV": {"rev-vdW-DF2": 2.22, "r²SCAN+rVV10": 2.08, "optB88-vdW": 2.15, "RPBE": 2.56, "range": "0.48 eV, 21% of their mean size (0.14 eV without RPBE)", "signs": "agree"}, "reaction_energy_eV": {"rev-vdW-DF2": 0.03, "r²SCAN+rVV10": -0.26, "optB88-vdW": 0.0, "RPBE": 0.23, "range": "0.49 eV, 377% of their mean size (0.29 eV without RPBE)", "signs": "differ, but only by RPBE's"}, "rates": {"about": "By transition-state theory, at kT/h over the highest in free energy of the top and the two sides, with no tunnelling, diffusion or count of equivalent paths. Where two fragments meet, a constant is per site, and is to be multiplied by both coverages. The adsorbate's atoms vibrate harmonically on a rigid slab, with imaginary modes and those under 50 cm⁻¹ raised to that, which understates the entropy of what is loosely bound.", "°C": [200, 300, 400], "forward": {"rev-vdW-DF2_zero_point_change_to_the_top_eV": -0.17, "rev-vdW-DF2_prefactor_over_the_top_at_300_°C_per_s": "2.1e+12", "log10_rate_constant_per_s": {"rev-vdW-DF2": [-11.8, -7.5, -4.4], "r²SCAN+rVV10": [-10.3, -6.3, -3.4], "optB88-vdW": [-11.6, -7.3, -4.3], "RPBE": [-12.1, -7.7, -4.7], "range": [1.8, 1.4, 1.3], "range_without_RPBE": [1.5, 1.2, 1.0]}}, "backward": {"rev-vdW-DF2_zero_point_change_to_the_top_eV": -0.03, "rev-vdW-DF2_prefactor_over_the_top_at_300_°C_per_s": "1.4e+13", "log10_rate_constant_per_s": {"rev-vdW-DF2": [-12.1, -7.7, -4.5], "r²SCAN+rVV10": [-13.8, -9.0, -5.7], "optB88-vdW": [-12.2, -7.7, -4.6], "RPBE": [-10.3, -6.2, -3.2], "range": [3.5, 2.8, 2.5], "range_without_RPBE": [1.7, 1.3, 1.2]}}, "from_the_gas": {"about": "Of an ideal gas that is trapped at every collision, and then either leaves or takes this step, on 15 sites a nm².", "collisions_per_site_and_s_at_10_Pa": [15000.0, 13000.0, 12000.0], "log10_chance_per_collision": {"rev-vdW-DF2": [-23.7, -19.6, -16.7], "r²SCAN+rVV10": [-22.3, -18.4, -15.6], "optB88-vdW": [-23.0, -19.0, -16.1], "RPBE": [-27.3, -22.6, -19.2], "range": [5.0, 4.2, 3.6], "range_without_RPBE": [1.4, 1.2, 1.1]}}}, "in_rev-vdW-DF2": {"apart": {"C2H6*": "no bond to the slab", "CH3*": "C to 1 Al"}, "along_the_path": {"before": {"eV_against_the_top_on_the_structures_mesh": -2.41, "parting_C1–C5_Å": 1.53, "bonded": "no bond to the slab"}, "top": {"eV_against_the_top_on_the_structures_mesh": 0.0, "parting_C1–C5_Å": 2.41, "bonded": "C to 1 Al"}, "after": {"eV_against_the_top_on_the_structures_mesh": -2.34, "parting_C1–C5_Å": 4.68, "bonded": "C to 1 Al (×2)"}}, "at_the_top": {"bonds_to_the_slab_Å": {"C1–Al(s)": [2.11]}, "own_bonds_Å": {"C1–H2": 1.09, "C1–H3": 1.1, "C1–H4": 1.09, "C5–H6": 1.09, "C5–H7": 1.09, "C5–H8": 1.09}, "bader_charge_e": -0.41, "bader_charges_e": {"C1": -0.59, "H2": 0.05, "H3": 0.04, "H4": 0.04, "C5": -0.07, "H6": 0.04, "H7": 0.04, "H8": 0.04}, "work_function_eV": {"clean": 4.6, "with_it": 4.25}, "moment_of_the_cell_μB": 0.52, "largest_move_of_a_slab_atom_Å": 0.11, "wavenumbers_cm-1": "539i 41 52 94 125 146 187 232 499 515 760 777 795 863 1337 1364 1372 1376 2951 3020 3093 3127 3185 3189", "structure_Å": "C1 0.00 0.00 1.93; H2 -0.82 0.42 2.52; H3 0.80 0.70 1.66; H4 0.33 -1.00 2.23; C5 1.19 0.60 3.95; H6 0.68 -0.08 4.63; H7 0.93 1.65 3.98; H8 2.19 0.32 3.61; Al(s) -0.82 -0.12 -0.01"}}, "notes": ["In RPBE the reactant lies above the free molecule at this structure, so that method's rates here mean little.", "No barrier was sought between the gas and its adsorbed state."], "run_times": ["a search for a fragment's poses with the learned potential PET-MAD (80 atoms): 179 s on 16 vCPUs (AMD EPYC).", "a search for a step's saddles with the learned potential PET-MAD (80 atoms): 1,337 s on 16 vCPUs (Intel Xeon).", "rev-vdW-DF2 search for a saddle and its ends in our DFT code, with the learned potential PET-MAD choosing the steps, 3 runs (80 atoms): 806 to 3,755 s each on 16 vCPUs (AMD EPYC, Intel Xeon).", "rev-vdW-DF2 relaxation of a slab in our DFT code (72 atoms): 53 s on 16 vCPUs (Intel Xeon).", "rev-vdW-DF2 single point on a slab in our DFT code, with a search for lower electronic states, 4 runs (72 to 80 atoms): 18 to 344 s each on 16 vCPUs (AMD EPYC, Intel Xeon).", "r²SCAN+rVV10 single point on a slab in our DFT code, with a search for lower electronic states, 3 runs (72 to 80 atoms): 283 to 416 s each on 16 vCPUs (AMD EPYC, Intel Xeon).", "optB88-vdW single point on a slab in our DFT code, with a search for lower electronic states, 3 runs (72 to 80 atoms): 32 to 277 s each on 16 vCPUs (AMD EPYC, Intel Xeon).", "RPBE single point on a slab in our DFT code, with a search for lower electronic states, 3 runs (72 to 80 atoms): 27 to 213 s each on 16 vCPUs (AMD EPYC).", "searches for saddles and their ends with a learned potential, and not DFT (80 atoms): 18 s on one shared H100.", "rev-vdW-DF2 force constants of an adsorbate by finite differences in our DFT code, 4 runs (80 atoms): 412 to 973 s each on 16 vCPUs (AMD EPYC, Intel Xeon)."]}